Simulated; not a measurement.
{"formula": "SrRh2Ga2", "space_group": "Fddd", "property": "Seebeck coefficient against doping and temperature", "of": {"carriers": "electrons"}, "method": {"name": "Boltzmann equation at a constant relaxation time, on r²SCAN's bands with spin–orbit coupling", "program": "The DFT code and BoltzTraP2 26.3.1", "known_error": "In our tests on six undoped semimetals at 300 K, it had the wrong sign in four, and missed the measured coefficients by 9 to 177 μV/K. In later tests with the DFT code on ScAs and WSi₂, whose bands overlap by over 1 eV, it had the right signs, and missed their small coefficients by up to 7 μV/K. In our tests on 18 doped crystals with gaps under 1 eV in r²SCAN, it missed 76 measured coefficients by 24 μV/K in the median, and nine in ten by under 100."}, "notes": ["BoltzTraP2 interpolated the bands from 828 k-points that symmetry leaves distinct, and misses further points near the edges by about 3 meV.", "In an intermetallic compound of a transition metal, HSE06 can make the gap far too wide.", "Each mass is that of one parabolic band with as many electrons and the same conductivity or Seebeck coefficient. Those are of the electrons alone, and count the undoped crystal's own among them.", "The values without an axis are for grains of all orientations side by side.", "While one sign of carrier conducts, the coefficient depends on how the relaxation time changes with energy, and not on its length. The second set of values has scattering in proportion to the density of states, which in doped crystals missed measurements by more, nearly always falling short, and sometimes had the wrong sign.", "Doping only moves the Fermi level in the static crystal's bands, which is crude at 10²¹ per cm³. Phonon drag and polarons are left out, and whether the crystal can be so doped or so heated isn't calculated."], "caution": "Some of these results are doubtful; see the notes after them.", "values": {"net_doping_per_cm3": [1e+18, 1e+19, 1e+20, 1e+21], "seebeck_coefficient_microvolt_per_K": {"300 K": [-92, -192, -186, -89], "600 K": [-40, -58, -174, -133], "900 K": [-31, -35, -75, -142]}, "seebeck_coefficient_with_scattering_by_density_of_states_microvolt_per_K": {"300 K": [61, 38, -42, -17], "600 K": [30, 30, 18, -33], "900 K": [14, 14, 11, -27]}, "seebeck_coefficient_by_axis_microvolt_per_K": {"a": {"300 K": [22, -116, -201, -127], "600 K": [84, 67, -106, -173], "900 K": [42, 38, -9, -168]}, "b": {"300 K": [-55, -154, -167, -66], "600 K": [-13, -29, -136, -109], "900 K": [14, 10, -29, -115]}, "c": {"300 K": [-141, -226, -191, -89], "600 K": [-99, -116, -205, -131], "900 K": [-79, -83, -117, -144]}}, "conductivity_over_relaxation_time_1e18_per_ohm_m_s": {"300 K": [2.5, 3.1, 15, 91], "600 K": [12, 12, 15, 79], "900 K": [28, 28, 29, 70]}, "conductivity_over_relaxation_time_by_axis_1e18_per_ohm_m_s": {"a": {"300 K": [0.98, 1.1, 4.4, 34], "600 K": [7.0, 6.9, 7.0, 35], "900 K": [18, 18, 18, 37]}, "b": {"300 K": [2.4, 2.8, 12, 57], "600 K": [8.7, 8.8, 11, 46], "900 K": [19, 19, 19, 39]}, "c": {"300 K": [4.1, 5.6, 29, 180], "600 K": [19, 19, 28, 150], "900 K": [46, 46, 50, 130]}}, "undoped_seebeck_coefficient_microvolt_per_K": {"300 K": -77, "600 K": -38, "900 K": -30}, "undoped_seebeck_coefficient_with_scattering_by_density_of_states_microvolt_per_K": {"300 K": 62, "600 K": 30, "900 K": 14}, "undoped_seebeck_coefficient_by_axis_microvolt_per_K": {"a": {"300 K": 40, "600 K": 86, "900 K": 42}, "b": {"300 K": -42, "600 K": -11, "900 K": 14}, "c": {"300 K": -126, "600 K": -97, "900 K": -78}}, "undoped_conductivity_over_relaxation_time_1e18_per_ohm_m_s": {"300 K": 2.5, "600 K": 11, "900 K": 28}, "undoped_conductivity_over_relaxation_time_by_axis_1e18_per_ohm_m_s": {"a": {"300 K": 0.99, "600 K": 7.1, "900 K": 18}, "b": {"300 K": 2.4, "600 K": 8.7, "900 K": 19}, "c": {"300 K": 4.1, "600 K": 19, "900 K": 46}}, "undoped_carriers_of_each_sign_per_cm3": {"300 K": 6.5e+18, "600 K": 5.5e+19, "900 K": 1.9e+20}, "fermi_level_above_the_conduction_band_bottom_eV": {"300 K": [-0.03, -0.01, 0.05, 0.15], "600 K": [-0.05, -0.05, -0.01, 0.13], "900 K": [-0.06, -0.06, -0.04, 0.09]}, "conductivity_mass_in_electron_masses": {"300 K": [0.16, 0.16, 0.19, 0.31], "600 K": [0.27, 0.27, 0.28, 0.36], "900 K": [0.37, 0.37, 0.38, 0.43]}, "seebeck_mass_in_electron_masses": {"300 K": [1.6, 1.6, 1.9, 3.1], "600 K": [2.4, 2.4, 2.4, 2.6], "900 K": [2.4, 2.4, 2.4, 2.3]}, "highest_power_factor_over_relaxation_time_1e10_W_per_m_K2_s": {"300 K": 77, "600 K": 140, "900 K": 140}, "doping_at_that_power_factor_per_cm3": {"300 K": 7e+20, "600 K": 8e+20, "900 K": 1e+21}, "seebeck_coefficient_at_that_power_factor_microvolt_per_K": {"300 K": -106, "600 K": -150, "900 K": -142}, "gap_of_these_bands_eV": 0.02}, "structure": {"origin_choice": 2, "cell": {"a": 5.785, "b": 10.507, "c": 13.393}, "sites": [["Sr", "8a", 0.125, 0.125, 0.125], ["Rh", "16g", 0.125, 0.125, 0.5082], ["Ga", "16f", 0.125, 0.4448, 0.125]], "relaxed_in": "r²SCAN", "starting_structure": "a calculated one from the Materials Project"}, "ground_state": {"method": "r²SCAN", "program": "dft", "energy_above_hull_meV_per_atom": 0, "magnetic_order": "none"}, "notes_on_the_results": {"notes": ["The undoped crystal's own electrons and holes change the coefficient by 10 μV/K or more up to 10¹⁹ per cm³ at 300 K, up to 10²⁰ at 600 K and up to 10²¹ at 900 K, and the second set's often at heavier doping and lower temperature too. Those values hang on the gap, and on giving electrons and holes the same relaxation time. HSE06 gives these bands a gap of 0.05 eV.", "The bands have a gap of 0.02 eV, against a gap or overlap of under 0.05 eV without spin–orbit coupling. A narrow gap or an overlap can change much with the method, and these results with it.", "Within 0.3 eV of their bottom, the conduction bands have minima at a point near k = (0.13, 0.01, 0.01) (2 valleys), at a point near k = (0, 0.14, 0) (2 valleys, 0.02 eV higher), at the zone-boundary point k = (0.5, 0.5, 0.5) (4 valleys, 0.03 eV higher), at a point near k = (0, 0.55, 0.45) (4 valleys, 0.11 eV higher) and further off at other points. Here k is in the reciprocal axes of the conventional cell. Valleys with a barrier of under 15 meV between them count as one.", "If the real crystal has a gap, even HSE06 may leave it too narrow or closed, since the structure was relaxed without one, which can move the bonds that set it.", "The undoped values hang on the gap, and the coefficient above all on the assumption that electrons and holes have the same relaxation time. At 300, 600 and 900 K the two sets disagree even in its sign, so the bands alone don't settle it.", "The highest power factor is sought among the dopings of 10¹⁷ to 10²¹ per cm³ that give the coefficient the carriers' own sign, and leave the Fermi level within 0.5 eV of the gap. At 900 K it is still rising at one of those limits.", "The remaining notes are on the crystal's structure and ground state.", "The ground state's bands, in r²SCAN, touch or overlap only slightly, and that functional can close a real gap."]}, "run_times": {"this_property": ["r²SCAN+SOC single point with band energies, 7 runs (10 atoms, 5×5×5 k-mesh): from 22 s (bands at 51 k-points) to 49 s (bands at 133 k-points) on 16 vCPUs (AMD EPYC), summing to 4.7 min.", "BoltzTraP2, band interpolation and Boltzmann transport (10 atoms, 10 bands, 828 irreducible k-points): 28 s on 4 vCPUs (AMD EPYC).", "BoltzTraP2, band interpolation and search for valleys (10 atoms, 10 bands, 828 irreducible k-points): 25 s on 4 vCPUs (AMD EPYC).", "Together these used 79 vCPU-minutes."]}}